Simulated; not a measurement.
{"formula": "BiAuBr6", "space_group": "P-1", "property": "refractive index and optical absorption", "method": {"name": "r²SCAN+rVV10 by independent particles, moved to HSE06's gap, without excitons, local fields, phonons or spin–orbit coupling", "program": "dft", "known_error": "In our tests on 54 crystals with direct gaps over 1.2 eV, it missed the refractive index measured below the gap by 3% on average, while Abbe numbers were about a quarter too high, and absorption near the edge was often only half the measured."}, "notes": ["If p, d or f levels of Bi and Au form a band edge, spin–orbit coupling mixes them, which can brighten a weak or forbidden transition, though not one that parity forbids, and can shrink the spread between polarisations.", "The onsets share the error of HSE06's gap. In our tests on 150 semiconductors to which it gave 1 to 4 eV, HSE06 missed the measured gap by 0.3 eV on average, and was up to about 1 eV too narrow in ionic ones.", "Coordinates of k are in the reciprocal axes of the conventional cell.", "The remaining notes are on the crystal's structure and ground state.", "In our tests on compounds of Rh, Ir, Pd, Pt or Au with oxygen or a halogen, the gap in r²SCAN+rVV10 was typically 30 to 50% narrower than HSE06's, which may itself be too wide."], "caution": "Some of these results are doubtful; see the notes after them.", "structure": {"cell": {"a": 7.29, "b": 10.613, "c": 14.417, "alpha": 105.41, "beta": 94.13, "gamma": 110.01}, "sites": [["Bi", "2i", 0.0249, 0.6872, 0.1303], ["Bi", "2i", 0.406, 0.0768, 0.3797], ["Au", "1a", 0, 0, 0], ["Au", "1h", 0.5, 0.5, 0.5], ["Au", "2i", 0.3004, 0.6349, 0.766], ["Br", "2i", 0.0086, 0.9425, 0.2772], ["Br", "2i", 0.047, 0.4693, 0.2198], ["Br", "2i", 0.2168, 0.2857, 0.4893], ["Br", "2i", 0.242, 0.8965, 0.0309], ["Br", "2i", 0.2427, 0.9535, 0.5176], ["Br", "2i", 0.2471, 0.8441, 0.7507], ["Br", "2i", 0.263, 0.1987, 0.9736], ["Br", "2i", 0.2697, 0.5637, 0.0209], ["Br", "2i", 0.2776, 0.6266, 0.4953], ["Br", "2i", 0.3474, 0.4197, 0.7741], ["Br", "2i", 0.3528, 0.2584, 0.2471], ["Br", "2i", 0.4087, 0.8157, 0.2599]], "relaxed_in": "r²SCAN+rVV10", "starting_structure": "a measured one from the Crystallography Open Database"}, "values": {"refractive_index_at_long_wavelengths": 2.42, "electronic_permittivity": 5.87, "refractive_index_at_589_nm": 2.77, "refractive_index_at_589_nm_by_polarisation": {"nearly perpendicular to the ab plane": 2.26, "at 5° from a": 2.87, "at 25° from b": 3.1}, "birefringence_at_long_wavelengths": 0.509, "birefringence_at_589_nm": 0.836, "abbe_number": null, "onset_of_direct_absorption_at_1_per_μm_eV": 2.23, "onset_above_band_gap_eV": 0.12, "onset_of_direct_absorption_at_10_per_μm_eV": 2.54, "direct_absorption_at_589_nm_per_μm": 0, "efficiency_of_an_ideal_solar_cell_0.5_μm_thick_by_direct_absorption_percent": 16.5}, "ground_state": {"method": "r²SCAN+rVV10", "program": "dft", "energy_above_hull_meV_per_atom": 0, "magnetic_order": "none"}, "notes_on_the_results": {"notes": ["Every transition is moved up by 0.73 eV, which makes the least direct gap 2.19 eV, as in HSE06. The band gap in HSE06 is 2.11 eV, and without phonons nothing is absorbed between the two.", "The transition across r²SCAN+rVV10's least direct gap, at a point near k = (0.47, −0.58, 0.11), is weak: its Kane energy 2|p|²/m is 0.05 eV, as a mean over polarisations. The first transition at that point whose mean Kane energy is 1 eV or more lies 2.13 eV higher.", "Some polarisation reaches 1 per μm at 2.19 eV, and at 2.30 eV all of them do, a spread of 0.11 eV. The first polarisation lies at 46° from b and the last at 25° from a, 81° apart.", "Up to 9 eV, the mean ε₂, smoothed by 0.1 eV, has peaks of 4.7 at 3.0 eV and 11 at 5.0 eV.", "The mean index rises by 0.5079 from 656 to 486 nm, for an Abbe number of 3.5, which doesn't count, since the crystal absorbs at or near those wavelengths.", "Sunlight (AM1.5G) offers 12.4 mA/cm² above the band gap of 2.11 eV, of which a film 500 nm thick on a mirror, with no reflection at its front, absorbs 9.9 by direct transitions. With only the radiative loss of a perfect absorber with that gap, a film's efficiency would be 16.5%.", "Spin–orbit coupling, which is left out, narrows the least direct gap by 0.07 eV, and may move the onsets by as much."]}, "run_times": {"this_property": ["HSE06 single point with band energies (32 atoms, 6 k-points, bands at 8 k-points): 49 s on 32 vCPUs (AMD EPYC).", "r²SCAN+rVV10 single point with independent-particle optics (32 atoms, 24 k-points, 12-point k-mesh for the optics, 324 bands, k·p interpolation between the k-points): 90 s on 16 vCPUs (AMD EPYC).", "r²SCAN+rVV10 single point with independent-particle optics (32 atoms, 24 k-points, 1 k-point for the optics, 51 empty bands): 56 s on 16 vCPUs (AMD EPYC).", "Together these used 65 vCPU-minutes."]}}